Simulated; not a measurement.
{"formula": "YZnSn", "space_group": "P6_3/mmc", "property": "surface energy and work function", "of": {"face": "(0 0 0 1)", "terminations": ["Y, with Zn at 1.44 Å beneath it as cut", "Zn, with Sn at 0.75 Å beneath it as cut"]}, "method": {"name": "r²SCAN on a slab", "program": "dft", "known_error": "In our r²SCAN tests, work functions were 0.2 eV too low on average and up to 0.7 (37 faces of 16 crystals), and five elements' mean surface energies within 21% of measurement; compounds' are untested."}, "notes": ["The surface stress is rough: in our test on one face of a metal, it went from 0.8 to 1.9 N/m with the mesh and the thickness.", "The cut breaks 17.5 Y–Sn (3.38 Å), 17.5 Y–Zn (2.95 Å) and 5.8 Zn–Zn (2.87 Å) bonds per nm², for the two new faces together.", "The slab's two sides differ, so its energy and stress are their means, and any pair of numbers is in the order of the terminations.", "The slab is bare and stoichiometric. A learned potential (PET-OMat) chose its cut and starting positions, from which r²SCAN relaxed it, with its middle held. A reconstruction may have been missed, and no other thickness was tried.", "The values leave out spin–orbit coupling."], "structure": {"cell": {"a": 4.454, "c": 16.166}, "sites": [["Y", "2a", 0, 0, 0], ["Y", "2b", 0, 0, 0.25], ["Zn", "4f", "1/3", "2/3", 0.1611], ["Sn", "4f", "1/3", "2/3", 0.6145]], "relaxed_in": "r²SCAN", "starting_structure": "a calculated one from the Materials Project", "slab": {"atoms": 12, "thickness_A": 16.2, "surface_cell": {"a": 4.45, "b": 4.45, "gamma": 120.0}}}, "values": {"mean_surface_energy_J_per_m2": 1.4, "work_function_eV": [3.14, 4.77], "mean_tensile_surface_stress_averaged_over_directions_N_per_m": -0.4, "outer_atoms_move_out_from_slab_middle_A": [{"Y": -0.14}, {"Zn": -0.71}]}, "ground_state": {"method": "r²SCAN", "program": "dft", "energy_above_hull_meV_per_atom": 0, "magnetic_order": "none"}, "notes_on_the_results": {"notes": ["Another cut of this face gives 1.26 J/m²."]}, "run_times": {"this_property": ["The learned potential PET-OMat, first guess at the structure, which DFT may not use (12 atoms): 7 s on 4 vCPUs (Intel Xeon).", "The learned potential PET-OMat, screening and relaxations of candidate slabs, 3 runs (at most 112 atoms): from 30 s (1 face) to 5.0 min (14 faces) on 16 vCPUs (AMD EPYC), summing to 6.9 min.", "r²SCAN relaxation in a fixed cell, 5 runs (cell with vacuum): from 17 s (12 atoms, 81 k-points, 5 steps) to 2.2 min (48 atoms, 18 k-points, 6 steps) on 16 vCPUs (AMD EPYC), summing to 6.2 min.", "r²SCAN single point, 8 runs: from 10 s (12 atoms, 845 k-points) to 87 s (36 atoms, 52 k-points, cell with vacuum) on 16 vCPUs (AMD EPYC), summing to 7.0 min.", "r²SCAN single point (12 atoms, 169 k-points, cell with vacuum): 46 s on 4 vCPUs (AMD EPYC).", "Together these used 5.4 vCPU-hours.", "These runs were for 5 cuts of its faces together."]}}